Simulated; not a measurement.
{"formula": "MgMoO4", "space_group": "I4_1/amd", "property": "lattice thermal conductivity", "of": {"temperature_K": 300}, "method": {"name": "harmonic phonons by finite displacements in r²SCAN", "program": "Our DFT code for the forces and phonopy 4.13 for the interpolation, with our own scripts for the force constants and sums", "known_error": "In our tests of r²SCAN, 11 of 136 crystals with a measured structure had an imaginary mode, and in 7 crystals whose lowest mode was at 20i to 73i cm⁻¹, VASP's lay within 9 cm⁻¹ of it."}, "notes": ["Wavevectors q are in the reciprocal axes of the conventional cell.", "The remaining notes are on the crystal's structure and ground state.", "In a wide-gap oxide of Ti, V, Nb, Ta, Mo or W, the gap in r²SCAN is typically 0 to 15% below the measured edge of absorption, by our tests."], "caution": "Some of these results are doubtful; see the notes after them.", "values": {"conductivity_W_per_m_K": null}, "structure": {"origin_choice": 2, "cell": {"a": 6.725, "c": 6.638}, "sites": [["Mg", "4a", 0, 0.75, 0.125], ["Mo", "4b", 0, 0.25, 0.375], ["O", "16h", 0, 0.0402, 0.2152]], "relaxed_in": "r²SCAN", "starting_structure": "a guess, made by putting other elements into a known structure and scaling its cell"}, "ground_state": {"method": "r²SCAN", "program": "our DFT code", "energy_above_hull_meV_per_atom": 88, "magnetic_order": "none"}, "notes_on_the_results": {"notes": ["No conductivity was calculated, since the Boltzmann equation needs every phonon to be real.", "There are imaginary modes at 3 of the 7 wavevectors that were calculated. The lowest calculated mode is 68i cm⁻¹ at q = (1/2, 1/2, 0). It has 42% of its kinetic energy on Mg, 37% on O and 21% on Mo. Mg moves furthest. So the crystal would distort at 0 K, unless zero-point motion prevents it. Heat can make such a structure stable, which harmonic phonons can't show.", "The remaining notes are on the crystal's structure and ground state.", "The crystal lies 88 meV per atom above another structure of this formula, a measured one (COD 2300504) in space group C2/m."]}, "run_times": {"this_property": ["Our DFT code, r²SCAN single point, 29 runs: from 7 s (12 atoms, 4×4×4 k-mesh) to 21 s (24 atoms, 32 k-points) on 4 vCPUs (AMD EPYC), summing to 7.2 min.", "Our DFT code, r²SCAN single point, 12 runs (48 atoms, 16 k-points): 11 to 24 s each on 16 vCPUs (AMD EPYC), summing to 3.2 min.", "Our DFT code, r²SCAN DFPT permittivity and Born charges with their ground state (12 atoms, 4×4×4 k-mesh, further k-points of its own for the field's response): 10 s on 4 vCPUs (AMD EPYC).", "phonopy, phonon spectrum and thermal properties from given force constants (12 atoms): 3 s on 4 vCPUs (AMD EPYC).", "phonopy, phonon density of states from given force constants (12 atoms): 2 s on 4 vCPUs (AMD EPYC).", "Together these used 82 vCPU-minutes."]}}